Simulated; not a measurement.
{"formula": "Sc3Ru3BP2", "space_group": "P-62m", "property": "plasma frequency and Fermi velocity", "method": {"name": "r²SCAN", "program": "The DFT code and BoltzTraP2 26.3.1", "known_error": "In our tests on 28 metals, its plasma frequencies missed the measured ones by 13% in the median and were mostly too high, most of all in the magnets Fe and FeSn, at 1.7 and 2.6 times the measured."}, "notes": ["BoltzTraP2 interpolated the bands from 2240 irreducible k-points. The sums over the Fermi surface are at 300 K, without spin–orbit coupling. The plasma frequency is Drude's, unscreened. All electrons are taken to have one mean free path λ, which isn't calculated. Correlations that make electrons heavier are left out."], "caution": "Some of these results are doubtful; see the notes after them.", "values": {"plasma_frequency_eV": 2.65, "rms_fermi_velocity_1e5_m_per_s": 4.56, "resistivity_times_mean_free_path_1e-16_ohm_m2": 33.7, "lowest_plasma_frequency_eV": 1.01, "highest_plasma_frequency_eV": 4.36, "resistivity_times_mean_free_path_along_best_axis_1e-16_ohm_m2": 12.7, "resistivity_times_mean_free_path_along_worst_axis_1e-16_ohm_m2": 198}, "structure": {"cell": {"a": 6.57, "c": 3.394}, "sites": [["Sc", "3f", 0.3932, 0, 0], ["Ru", "3g", 0.7615, 0, 0.5], ["B", "1a", 0, 0, 0], ["P", "2d", "1/3", "2/3", 0.5]], "relaxed_in": "r²SCAN", "starting_structure": "a calculated one, made by putting other elements into a structure from the Materials Project or the Crystallography Open Database and relaxing it with the learned potential PET-OMat"}, "ground_state": {"method": "r²SCAN", "program": "dft", "energy_above_hull_meV_per_atom": 0, "magnetic_order": "none"}, "notes_on_the_results": {"notes": ["The plasma frequency is 1.01 eV in the ab plane and 4.36 along c, with a root mean square of 2.65. On their own k-mesh, these sums have 0.18 states per eV and atom at the Fermi level.", "The resistivity times λ is 198 × 10⁻¹⁶ Ω m² in the ab plane and 12.7 along c, with a harmonic mean of 33.7.", "Its free electrons move almost only along one direction. Such a metal often opens a gap by a Peierls distortion, which needs a larger cell or less symmetry than the relaxation allows."]}, "run_times": {"this_property": ["r²SCAN single point with band energies, 2 runs (9 atoms, 432 k-points): 28 s (bands at 64 k-points) and 29 s (bands at 140 k-points) on 4 vCPUs (AMD EPYC).", "r²SCAN single point with band energies, 8 runs (9 atoms, 432 k-points): from 14 s (bands at 336 k-points) to 30 s (bands at 1,120 k-points) on 16 vCPUs (AMD EPYC), summing to 2.6 min.", "BoltzTraP2, band interpolation and Boltzmann transport, 5 runs (9 atoms): from 3 s (5 bands, 336 irreducible k-points) to 39 s (6 bands, 2,240 irreducible k-points) on 4 vCPUs (Intel Xeon), summing to 59 s.", "Together these used 50 vCPU-minutes."]}}